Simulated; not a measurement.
{"formula": "TlInCr2O8", "space_group": "P-3m1", "property": "relaxed structure and formation energy", "method": {"name": "r²SCAN", "program": "our DFT code", "known_error": "On oxides and halides in our tests, it missed measured formation enthalpies by 0.07 eV per atom and volumes by 1% on average. Its competing phases and elements may have used any of our builds. Put on one zero, their energies agreed within 0.13 meV per atom in nine of ten, but about one magnetic run in fifty ended in another state."}, "notes": ["A learned potential took the relaxation's first steps, and DFT finished it. No distortion of lower symmetry was looked for, except any that an order of spins or orbitals brings, so the crystal may be unstable against one.", "The values with spin–orbit coupling rest on a further run, with no atom moved. All the others leave it out. In our tests on six compounds, our DFT code and VASP differed by 0.01 eV per atom on average in the coupling's effect on the formation energy.", "The hull is built from a list of measured and predicted phases of these elements, in the same method. Most of those were relaxed by a learned potential and then loosely by DFT, which in a few left the potential's cell as it was.", "In our tests the cohesive energies of 22 transition metals missed by 0.4 eV per atom on average, and a compound carries its elements' errors in proportion.", "Without spin–orbit coupling, which lowers free atoms of Tl, Pb, Bi and Po, the cohesive energy is too high.", "A label such as O1 counts that element's sites, in the structure's order.", "In a chromate or an alkali metal's vanadate, the gap in r²SCAN can be too wide, as four were by 15 to 23% in our tests."], "structure": {"cell": {"a": 5.599, "c": 7.5}, "sites": [["Tl", "1a", 0, 0, 0], ["In", "1b", 0, 0, 0.5], ["Cr", "2d", "1/3", "2/3", 0.2539], ["O", "2d", "1/3", "2/3", 0.0412], ["O", "6i", 0.1717, 0.8283, 0.3238]], "relaxed_in": "r²SCAN", "before_relaxation": {"source": "a calculated one from the Alexandria database", "space_group": "P-3m1", "cell": {"a": 5.673, "c": 7.768}, "sites": [["Tl", "1a", 0, 0, 0], ["In", "1b", 0, 0, 0.5], ["Cr", "2d", "1/3", "2/3", 0.2595], ["O", "2d", "1/3", "2/3", 0.0505], ["O", "6i", 0.1711, 0.8289, 0.3271]]}}, "values": {"formation_energy_eV_per_atom": -1.738, "energy_above_hull_meV_per_atom": 12, "cohesive_energy_eV_per_atom": 4.59, "band_gap_eV": 3.04, "gap_is_direct": false, "least_direct_gap_eV": 3.1, "density_g_per_cm3": 4.5, "volume_Å3_per_atom": 16.97, "magnetic_order": "none", "formation_energy_with_spin_orbit_eV_per_atom": -1.721, "band_gap_with_spin_orbit_eV": 3.04, "least_direct_gap_with_spin_orbit_eV": 3.1, "dimensions_of_bonding": 3, "is_polar": false, "nearest_neighbours_Å": {"Cr–O": 1.6, "In–O": 2.13, "Tl–O": 2.94}, "neighbours": {"Tl": "12 O (6 at 2.94 and 6 at 3.25 Å)", "In": "6 O at 2.13 Å [InO₆ octahedron, angles 85 to 95°]", "Cr": "4 O (1 at 1.60 and 3 at 1.65 Å) [CrO₄ tetrahedron]", "O1": "1 Cr at 1.60 Å and 3 Tl at 3.25 Å", "O2": "1 Cr at 1.65 Å, 1 In at 2.13 Å (Cr–O–In 160°) and 1 Tl at 2.94 Å"}, "shortest_distances_of_other_pairs_Å": {"In–Cr": 3.72, "Tl–In": 3.75, "Tl–Cr": 3.75}, "lowest_mixture_of_other_formulas": [{"formula": "TlCr3O8", "space_group": "C2/m", "share_of_atoms": 0.5, "formation_energy_eV_per_atom": -1.878, "structure_is_from": "the Materials Project"}, {"formula": "TlCrO4", "space_group": "Pnma", "share_of_atoms": 0.25, "formation_energy_eV_per_atom": -1.513, "structure_is_from": "the Materials Project"}, {"formula": "In2O3", "space_group": "Ia-3", "share_of_atoms": 0.208, "formation_energy_eV_per_atom": -1.851, "structure_is_from": "the Materials Project"}, {"formula": "O2", "space_group": "C2/m", "share_of_atoms": 0.042, "formation_energy_eV_per_atom": -0.028, "structure_is_from": "the Materials Project"}], "energy_above_that_mixture_meV_per_atom": -34}, "notes_on_the_results": {"notes": ["Through its 12 O, Tl shares faces with 2 In, and edges with 6 Tl and 6 Cr. Through its 6 O, In shares faces with 2 Tl, and corners with 6 Cr. Through its 4 O, Cr shares edges with 3 Tl, and corners with 3 In.", "The formation energy is relative to hcp Tl, tetragonal In, antiferromagnetic bcc Cr and O₂ molecules.", "The crystal lies 12 meV per atom above another structure of this formula, one from our own calculations in space group C2/m. That structure has a formation energy of −1.750 eV per atom and 16.5 Å³ per atom, and is listed with 12 atoms in its primitive cell. On its own mesh of k-points, that structure's gap is 2.6 eV in r²SCAN.", "No moments survive from a start with parallel spins.", "The band gap is indirect, from Γ to L. The least direct gap lies at M."]}, "run_times": {"relaxation_and_ground_state": ["The learned potential PET-OMat, first guess at the structure, which DFT may not use (12 atoms): 12 s on 4 vCPUs (AMD EPYC).", "Our DFT code, r²SCAN single point, 2 runs (12 atoms): 6 s (36 k-points) and 8 s (48 k-points, spin-polarised) on 4 vCPUs (Intel Xeon).", "Our DFT code, r²SCAN relaxation (12 atoms, 48 k-points, 7 steps): 16 s on 4 vCPUs (Intel Xeon).", "Our DFT code, r²SCAN relaxation (12 atoms, 240 k-points, 2 steps): 6 s on 16 vCPUs (Intel Xeon).", "Our DFT code, r²SCAN single point with band energies, 2 runs (12 atoms, 48 k-points): 8 s (bands at 20 k-points) and 19 s (bands at 39 k-points) on 4 vCPUs (Intel Xeon).", "Our DFT code, r²SCAN+SOC single point with band energies (12 atoms, 36 k-points, bands at 9 k-points): 8 s on 16 vCPUs (Intel Xeon).", "Together these used 8.3 vCPU-minutes."]}}